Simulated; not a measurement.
{"formula": "MoIr2", "space_group": "Cmcm", "property": "orbital make-up of the electronic states", "method": {"name": "r²SCAN, with Löwdin's projections of the states", "program": "our DFT code", "known_error": "In our tests on 61 crystals, our DFT code and VASP agreed within 0.05 eV on a centre and 1 point on a share nine times in ten, but another choice of orbitals often changes a share by 10 to 60% of itself, and typically moves a centre by 0.1 eV, or by 0.3 for an early metal's d and 0.7 for a metal's p."}, "notes": ["Our DFT code projects the states on free atoms' orbitals, made orthogonal by Löwdin's method, and our own script averages over energy, so counts and shares are approximate.", "A shell's centre is the mean energy of the middle 80% of its filled states, over all its element's atoms, and its marks are the means around their 10% and 90% points. Its count includes its share of the bonds, so a formally empty shell has one too.", "Energies are from the Fermi level, and states are counted down to −12 eV, or −17 for Mo 4d. A shell may have gaps between its marks, so its centre is a mean and needn't be a level. Weight in a distant band can pull a mark far out, and the centre too.", "Densities of states are of both spins, and are converged to about 5%, except beside narrow peaks and in dips. Those at the Fermi level are averaged over about 0.1 eV, so beside a steep edge they take in its tail.", "The rest of the states lies in shells that aren't named, such as most elements' outer s, or in no orbital, as between the atoms. Most metals' empty p shells aren't projected on, so their neighbours' counts and shares take in part of that weight.", "These states are calculated without spin–orbit coupling, which would split Ir 5d."], "caution": "The crystal's structure or ground state is in some doubt; see the notes after the results.", "structure": {"cell": {"a": 2.76, "b": 14.374, "c": 4.388}, "sites": [["Mo", "4c", 0, 0.1114, 0.25], ["Ir", "4c", 0, 0.444, 0.25], ["Ir", "4c", 0, 0.7765, 0.25]], "relaxed_in": "r²SCAN", "starting_structure": "a calculated one from the Alexandria database"}, "values": {"filled_shells": {"Mo 4d": {"electrons_per_atom": 5.2, "centre_eV": -3.11, "lower_mark_eV": -6.3, "upper_mark_eV": -0.8}, "Ir 5d": {"electrons_per_atom": 7.8, "centre_eV": -3.67, "lower_mark_eV": -6.3, "upper_mark_eV": -1.0}}, "states_at_the_fermi_level_per_eV_per_atom": 0.65, "mean_states_per_eV_per_atom_in_ranges_from_the_fermi_level": {"−1.5 to 0 eV": 0.92, "−0.3 to 0 eV": 0.67, "0 to 0.3 eV": 0.58, "0 to 1.5 eV": 0.6}, "shares_at_the_fermi_level_percent": {"Ir 5d": 66, "Mo 4d": 26, "the rest": 9}, "states_at_the_fermi_level_per_eV_per_atom_of_its_element": {"Mo 4d": 0.5, "Ir 5d": 0.65}}, "ground_state": {"method": "r²SCAN", "program": "our DFT code", "energy_above_hull_meV_per_atom": 12, "magnetic_order": "none"}, "notes_on_the_results": {"notes": ["Within 1.5 eV of the Fermi level the density of states, per eV and atom and averaged over about 0.1 eV, is highest (1.43) at the lower end of that range. Within 1.5 eV of the Fermi level it is lowest (0.50) at +0.60 eV.", "The remaining notes are on the crystal's structure and ground state.", "The crystal lies 12 meV per atom above another structure of this formula, one from Alexandria in space group Pnma."]}, "run_times": {"this_property": ["Our DFT code, r²SCAN single point with density of states (6 atoms, 1,352 k-points, 8,640-point k-mesh for the density of states): 32 s on 16 vCPUs (Intel Xeon)."]}}